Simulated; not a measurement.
{"formula": "AgNbO3", "space_group": "R-3", "property": "Bader charges", "method": {"name": "r²SCAN, with Bader's analysis of the density", "program": "our DFT code", "known_error": "In our tests on over 100 crystals, our DFT code's and VASP's mean charges of an element differed by 0.01 e in the median, and by about 0.3 e at most, in perchlorates, where our DFT code's match a calculation with all the electrons."}, "notes": ["A Bader charge is not an oxidation state: in a salt it's usually smaller, and in an alloy it also counts how the atoms share the space.", "Our own script averages the atoms' charges, and gives any maximum of the density on a bond between two like atoms of a non-metal or metalloid to those atoms.", "The remaining notes are on the crystal's structure and ground state.", "r²SCAN puts Cu's and Ag's filled d levels too high, so such a compound's gap is typically 0.8 to 1.5 eV too narrow, and can close."], "structure": {"cell": {"a": 5.358, "c": 16.283}, "sites": [["Ag", "6c", 0, 0, 0.1406], ["Nb", "6c", 0, 0, 0.3496], ["O", "18f", 0.0105, 0.3961, 0.9315]], "relaxed_in": "r²SCAN", "starting_structure": "a calculated one from the Open Quantum Materials Database"}, "values": {"mean_charges_e": {"Ag": 0.75, "Nb": 2.8, "O": -1.18}, "mean_basin_volumes_Å3": {"Ag": 17.9, "Nb": 9.4, "O": 13.4}}, "ground_state": {"method": "r²SCAN", "program": "our DFT code", "energy_above_hull_meV_per_atom": 11, "magnetic_order": "none"}, "notes_on_the_results": {"notes": ["The remaining notes are on the crystal's structure and ground state.", "The crystal lies 11 meV per atom above another structure of this formula, one built by analogy in space group C2/m."]}, "run_times": {"this_property": ["Our DFT code, r²SCAN single point with Bader charges (10 atoms, 320 k-points): 7 s on 4 vCPUs (AMD EPYC)."]}}